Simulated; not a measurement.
{"fragment": "CH3CHC", "formula": "C3H4", "face": "hexagonal MoSi₂(10-11)", "about": "Part of a network of reactions for the thermal atomic layer deposition of MoSi2 on itself. The slab was cut from the crystal at rev-vdW-DF2's lattice (a = 4.612, c = 6.600 Å), and is 6.8 Å thick, with its lowest 45% of atoms held and Si outermost. In rev-vdW-DF2 it had the lowest surface energy, by only 0.7%, of 24 endings of 6 low-index faces that aren't polar, each in its smallest cell, at chemical potentials midway between those of the film's equilibria with its two neighbouring solids. In rev-vdW-DF2's tests of this slab with Cl, CO and an adatom, a finer k-mesh than the energies' moved an energy of adsorption by up to 0.02 eV (1.5%), a wider cell (where the site was the same) by 0.02 eV (1.3%), and more held layers by 0.03 eV (2.0%), where the percentages are of those energies' mean size. The solid MoSi2 of a cycle's reactions is the usual form, against which this one's static energy is +0.028 eV an atom in rev-vdW-DF2. The film is taken to be this form of the crystal, though it may grow in another, or be amorphous.", "method": "Plane-wave PAW DFT. rev-vdW-DF2 made the structures and vibrations, from starts that learned potentials proposed, and r²SCAN+rVV10, optB88-vdW and RPBE are single points on those structures. optB88-vdW is close kin to rev-vdW-DF2, so their agreement shows little, and RPBE has no dispersion, so it binds large fragments too weakly. A star marks what is adsorbed. Each fragment is alone in its cell on a clean face, where a film that grows is crowded and rough. Energies are electronic, with no zero-point energy unless they say so. The slab is Mo18Si42, with its lowest 27 atoms held, in a cell of 1.07 nm² by 22.5 Å, with a dipole correction. Its k-mesh is 2×2 shifted for structures and 3×3 for energies, which are extrapolated from a Gaussian smearing of 0.2 eV. Each energy had a search for lower electronic states. rev-vdW-DF2's also tested for a magnet, and the other methods have spin only where it found one. Free molecules and solids were relaxed in rev-vdW-DF2 too, in cells and meshes of their own, and each method has one cutoff for them and the slab. Atoms count as bonded within 1.22 times the sum of their covalent radii plus 0.1 Å, and hollows of different stacking aren't told apart. Wavenumbers are with the slab held still, so by the reduced mass the stretch of a bond to one of its atoms is too low, by up to about half where that atom is much the lighter.", "search": "The learned potential PET-MAD relaxed 112 starts, which were made by docking it at random sites. It then tried 64 changes to the lowest. Another learned potential relaxed 144 more starts. DFT relaxed 5 of the proposed structures.", "known_errors": ["Against 9 binding energies of H, O and small molecules on Ru, Rh and Ir, derived from measurements, the mean absolute error was 0.33 eV (29% of the mean size) in rev-vdW-DF2, 0.49 (43%) in r²SCAN+rVV10, 0.33 (29%) in optB88-vdW and 0.29 (25%) in RPBE. In rev-vdW-DF2, all of them were too strong. RPBE's error is mostly that of NH₃ and two alkanes, which it binds too weakly or not at all. In rev-vdW-DF2, 7 differences between them of over 0.2 eV (0.61 on average) were 25% off, and 100% had the right sign. So rev-vdW-DF2 missed our pass mark (0.2 eV and 25%, with differences under 50% off and 85% right in sign). Trends between faces are barely tested. No measured case had a halogen, a precursor or a large ligand, or was on Mo or a compound.", "A random 75 early fragments were searched again, about three times as hard and from another seed. In rev-vdW-DF2 that found a state over 0.1 eV lower (3% of a mean formation energy) in 6 of them, by at most 0.8 eV. The larger ones among them had had about 50 to 65 starts on PET-MAD, where later ones have 112."], "first_starts_that_became_something_else_on_PET-MAD": {"CH3CCH*": 1}, "formation_energy_eV": {"reaction": "3 CH4(g) → CH3CHC* + 4 H2(g)", "rev-vdW-DF2": 2.43, "r²SCAN+rVV10": 2.74, "optB88-vdW": 2.41, "RPBE": 3.43, "range": "1.02 eV, 37% of their mean size (0.33 eV without RPBE)", "signs": "agree"}, "in_rev-vdW-DF2": {"bonded": "C to 1 Mo and 2 Si; C to 1 Mo", "bonds_to_the_slab_Å": {"C1–Si(s)": [1.91, 1.92], "C1–Mo(s)": [2.26], "C2–Mo(s)": [2.6]}, "own_bonds_Å": {"C1–C2": 1.4, "C2–H3": 1.1, "C2–C4": 1.5, "C4–H5": 1.1, "C4–H6": 1.1, "C4–H7": 1.1}, "bader_charge_e": -1.44, "bader_charges_e": {"C1": -1.45, "C2": -0.09, "H3": 0.04, "C4": 0.03, "H5": 0.01, "H6": 0.01, "H7": 0.02}, "work_function_eV": {"clean": 5.07, "with_it": 4.61}, "d_band_centre_of_the_bonded_atoms_when_clean_eV": -0.1, "largest_move_of_a_slab_atom_Å": 0.28, "wavenumbers_cm-1": "120 132 191 268 288 412 495 664 837 908 1006 1074 1245 1353 1382 1423 1435 2919 2984 2992 3028", "poses_and_their_eV_above_it_on_the_structures_mesh": [["C to 1 Mo and 2 Si; C to 1 Mo", 0.0], ["C to 1 Mo and 2 Si; C to 1 Mo", 0.02], ["C to 1 Mo and 3 Si; C to 1 Si", 0.24], ["C to 1 Mo and 2 Si; C to 1 Si", 0.32], ["C to 1 Mo and 2 Si; C to 1 Si", 0.39]], "structure_Å": "C1 0.00 0.00 0.59; C2 -0.98 -0.65 1.36; H3 -0.84 -1.73 1.52; C4 -1.81 0.04 2.40; H5 -2.73 -0.52 2.64; H6 -2.09 1.06 2.11; H7 -1.22 0.12 3.33; Mo(s) -1.29 -0.44 -1.21; Si(s) 1.18 -1.00 -0.53; Si(s) 0.01 1.86 0.13"}, "run_times": ["a search for a fragment's poses with the learned potential PET-MAD (67 atoms): 397 s on 16 vCPUs (AMD EPYC).", "relaxations with a learned potential, and not DFT (67 atoms): 20 s on one shared H100.", "rev-vdW-DF2 relaxation of a slab, 6 runs (60 to 67 atoms): 35 to 182 s each on 16 vCPUs (AMD EPYC, Intel Xeon).", "rev-vdW-DF2 single point on a slab, with a search for lower electronic states, 3 runs (60 to 67 atoms): 17 to 202 s each on 16 vCPUs (AMD EPYC).", "r²SCAN+rVV10 single point on a slab, with a search for lower electronic states, 2 runs (60 to 67 atoms): 61 to 95 s each on 16 vCPUs (AMD EPYC).", "optB88-vdW single point on a slab, with a search for lower electronic states, 2 runs (60 to 67 atoms): 101 to 278 s each on 16 vCPUs (Intel Xeon).", "RPBE single point on a slab, with a search for lower electronic states, 2 runs (60 to 67 atoms): 31 to 34 s each on 16 vCPUs (AMD EPYC, Intel Xeon).", "rev-vdW-DF2 force constants of an adsorbate by finite differences in the DFT code, 2 runs (67 atoms): 215 to 360 s each on 16 vCPUs (AMD EPYC, Intel Xeon)."]}